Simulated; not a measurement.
{"formula": "Y2V2Ge2C", "space_group": "I4/mmm", "property": "Bader charges", "method": {"name": "r²SCAN, with Bader's analysis of the density", "program": "our DFT code", "known_error": "In our tests on over 100 crystals, our DFT code's and VASP's mean charges of an element differed by 0.01 e in the median, and by about 0.3 e at most, in perchlorates, where our DFT code's match a calculation with all the electrons."}, "notes": ["A Bader charge is not an oxidation state: in a salt it's usually smaller, and in an alloy it also counts how the atoms share the space.", "Our own script averages the atoms' charges, and gives any maximum of the density on a bond between two like atoms of a non-metal or metalloid to those atoms.", "Electrons between the atoms, as in an electride, count as an atom's unless the density has a maximum there.", "The remaining notes are on the crystal's structure and ground state.", "r²SCAN can give a metal moments that are too large, or that the real one lacks, and can choose the wrong order."], "caution": "The crystal's structure or ground state is in some doubt; see the notes after the results.", "values": {"mean_charges_e": {"Y": 1.6, "V": 1.12, "Ge": -1.77, "C": -1.9}, "mean_basin_volumes_Å3": {"Y": 16.3, "V": 10.6, "Ge": 28.5, "C": 12.4}}, "structure": {"cell": {"a": 4.083, "c": 14.76}, "sites": [["Y", "4e", 0, 0, 0.1653], ["V", "4c", 0, 0.5, 0], ["Ge", "4e", 0, 0, 0.3774], ["C", "2a", 0, 0, 0]], "relaxed_in": "r²SCAN", "starting_structure": "a calculated one from the Alexandria database"}, "ground_state": {"method": "r²SCAN", "program": "our DFT code", "energy_above_hull_meV_per_atom": 7, "magnetic_order": "antiferromagnetic"}, "notes_on_the_results": {"notes": ["The remaining notes are on the crystal's structure and ground state.", "In its magnetic order, a distortion shifts atoms by up to 0.03 Å, which is averaged out in the structure that is given."]}, "run_times": {"this_property": ["Our DFT code, r²SCAN single point with Bader charges (28 atoms, 200 k-points, spin-polarised): 2.1 min on 16 vCPUs (AMD EPYC)."]}}